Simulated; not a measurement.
{"formula": "KZnF3", "space_group": "Pm-3m", "property": "the thermal expansion, the Grüneisen parameter, and the volume and bulk modulus when warm", "method": {"name": "quasi-harmonic phonons, starting from the crystal as relaxed in r²SCAN", "program": "The DFT code; the learned potential PET-OMAD; the learned potential PET-MAD; the learned potential PET-OMat", "settings": {"functional": "PBEsol", "axes": false}, "run_in": "PBEsol", "by_quantity": ["bulk modulus: PBEsol, Reuss's bound at 300 K, on the crystal relaxed again in that", "Grüneisen parameter, linear thermal expansion: PBEsol, quasi-harmonic to first order, at 300 K, on the crystal relaxed again in that", "heat capacity: PBEsol, quasi-harmonic to first order, at constant pressure, with the electrons' part, if any, at 300 K, on the crystal relaxed again in that", "mean linear thermal expansion: PBEsol, quasi-harmonic to first order, on the crystal relaxed again in that"], "in_general": "Phonons at a few wavevectors are calculated with the crystal pulled and pushed, after relaxing it in the chosen functional. Grüneisen's relation gives the expansion, at the volume of 0 K. Further anharmonicity and magnetic disorder are left out. For 50 simple crystals at 300 K, PBEsol and r²SCAN were typically 5–10% off measurement, and one time in ten a quarter off (Adachi, 2009; Corruccini and Gniewek, 1961; others). The DFT code gives the forces and stresses. Our own scripts take the compliance and the phonons by finite differences, and sum over the modes. Learned potentials, on structures that they relaxed, usually guide the choice of wavevectors and swelling.", "caveats": ["Learned potentials only chose its wavevectors and screened its stability.", "Here the full approximation takes each frequency as a straight line in the strain. In our test on seven cubic crystals, a fifth to a third of its rise over the first-order value came from that simplification.", "This first-order formula was chosen here over the full quasi-harmonic one because it matched measured expansions better, and this crystal may have been among those compared."]}, "caution": "Some of these results are doubtful; see the notes after them.", "structure": {"cell": {"a": 4.046}, "sites": [["K", "1a", 0, 0, 0], ["Zn", "1b", 0.5, 0.5, 0.5], ["F", "3c", 0, 0.5, 0.5]], "relaxed_in": "r²SCAN", "starting_structure": "a measured one from the Crystallography Open Database"}, "values": {"mean_linear_thermal_expansion_at_300_K_by_PBEsol_in_10⁻⁶/K": 16.5, "mean_linear_thermal_expansion_from_300_to_1000_K_by_PBEsol_in_10⁻⁶/K": 18.0, "mean_Grüneisen_parameter_at_300_K_by_PBEsol": 1.36, "thermal_pressure_coefficient_at_300_K_by_PBEsol_in_MPa/K": 3.81, "Reuss_bulk_modulus_at_300_K_by_PBEsol_in_GPa": "73.9 (and 79.8 at 0 K without vibrations)", "heat_capacity_at_constant_pressure_at_300_K_by_PBEsol_in_J/(K·mol_of_atoms)": 23.2, "volume_at_300_K_with_vibrations_by_PBEsol_in_Å³_per_atom": "13.56 (and 13.31 without them)", "mean_linear_thermal_expansion_at_300_K_in_the_full_quasi-harmonic_approximation_by_PBEsol_in_10⁻⁶/K": 18.5, "share_of_the_positive_part_of_the_expansion_at_300_K_that_modes_with_a_negative_Grüneisen_parameter_cancel_by_PBEsol_in_%": 6}, "notes_on_the_results": {"notes": ["Thermal expansion, quasi-harmonic to first order, in the DFT code with PBEsol, after relaxing the crystal again in that method, to 13.31 Å³ per atom. The phonons are frozen waves at 5 special wavevectors, in supercells of up to 20 atoms, with the crystal pulled and pushed by up to 0.8%. The wavevectors were chosen by the learned potentials PET-OMAD and PET-MAD, which give 15.9 and 16.1 × 10⁻⁶/K for the mean coefficient, on structures that the potentials relaxed and DFT didn't. In our tests such a set typically missed a denser one's mean coefficient by 1%, and one time in ten by 4%.", "At 300 K the mean linear coefficient is 16.5 × 10⁻⁶/K. The mean coefficient is 9.2 at 100 K, 14.5 at 200 K, 17.4 at 400 K, 17.9 at 500 K, 18.3 at 700 K and 18.5 at 1000 K, and averages 18.0 from 300 to 1000 K. By 1300 K its mean length has changed by over 1.7%, beyond which this first-order theory isn't trusted. At face value, and if the crystal stays solid, it gives 18.6 at 1300 K. The modes and the stiffness are kept as at 0 K, so a real crystal's coefficient usually rises further when hot.", "At 300 K the coefficient is the mean Grüneisen parameter, 1.36, times the heat capacity, 2.81 J/(K cm³), over three times the bulk modulus, 76.9 GPa by Reuss's bound, all at the volume that zero-point motion gives at 0 K. The first two multiply to the thermal pressure coefficient, by which the pressure rises at fixed volume: 3.81 MPa/K. The full quasi-harmonic approximation, which lets the crystal soften as it swells, gives 18.5 × 10⁻⁶/K, and in insulators tends to overshoot. Here the full approximation takes each frequency as a straight line in the strain. In our test on seven cubic crystals, a fifth to a third of its rise over the first-order value came from that simplification.", "The lowest third of the modes, at 98 cm⁻¹ on average and with 48% of their kinetic energy on K, have a Grüneisen parameter of 1.29, and add 5.6 × 10⁻⁶/K to the mean coefficient. For the middle third (169 cm⁻¹, 65% on F) those are 0.99 and 4.2, and for the highest (335 cm⁻¹, 77% on F) 1.88 and 6.7. In our test, a finer set of wavevectors typically moved such a parameter by under 0.1, but by up to 0.4, and a frequency by up to 6%. Modes with a negative Grüneisen parameter cancel 6% of what the rest adds.", "Zero-point motion changes the static crystal's volume by +0.94%, and warming to 300 K by a further +0.96%, which makes 13.56 Å³ per atom. That takes the bulk modulus from the static crystal's 79.8 GPa to 73.9. The heat capacity at 300 K is 22.7 J/(K·mol of atoms) at constant volume, and 23.2 at constant pressure.", "The calculated modes' frequencies follow, in cm⁻¹ at the volume of 0 K, with each one's Grüneisen parameter under an even pressure in brackets. At q = (1/4, 0, 0), which stands for 12.5% of the zone: 2 × 55 (0.67), 103 (2.08), 2 × 112 (2.78), 150 (0.30), 2 × 151 (0.35), 161 (2.10), 2 × 175 (0.32), 273 (0.39), 2 × 402 (2.71), 459 (1.96). At q = (1/4, 1/4, 0), which stands for 25.0% of the zone: 76 (2.02), 77 (0.76), 111 (2.44), 116 (1.42), 119 (2.11), 137 (1.63), 144 (1.88), 155 (0.36), 173 (0.35), 182 (0.55), 214 (0.42), 271 (0.40), 347 (3.16), 400 (2.76), 479 (1.90). At q = (1/2, 1/4, 0), which stands for 25.0% of the zone: 95 (−0.17), 98 (2.75), 105 (0.35), 107 (2.35), 113 (2.22), 137 (2.00), 164 (0.44), 167 (1.31), 167 (0.35), 215 (0.98), 217 (0.54), 280 (0.55), 317 (3.47), 398 (2.81), 473 (1.87). At q = (1/2, 1/4, 1/4), which stands for 25.0% of the zone: 89 (−1.02), 101 (0.82), 102 (1.85), 108 (1.11), 110 (2.47), 111 (2.57), 173 (1.58), 188 (0.67), 211 (1.41), 212 (0.52), 223 (0.45), 269 (0.58), 302 (3.74), 342 (3.33), 497 (1.81). At q = (1/2, 1/2, 1/4), which stands for 12.5% of the zone: 47 (−6.89), 2 × 99 (−0.35), 109 (2.69), 2 × 114 (2.67), 182 (0.97), 2 × 209 (1.05), 240 (0.57), 2 × 248 (0.86), 256 (4.84), 324 (3.58), 504 (1.76). Here q is in the reciprocal axes of the conventional cell.", "In DFT the crystal is stable at the wavevectors that were calculated, near the volume that zero-point motion gives it, and hasn't been tested elsewhere. It is stable throughout the zone in the learned potentials PET-OMAD, PET-MAD and PET-OMat, on structures that the potentials relaxed and DFT didn't. Left out are defects, melting and other changes of phase, and any anharmonicity beyond the modes' shift with strain."], "on_the_method": {"caveats": ["The wavevectors were chosen by the learned potentials PET-OMAD and PET-MAD, which give 15.9 and 16.1 × 10⁻⁶/K for the mean coefficient, on structures that the potentials relaxed and DFT didn't. In our tests such a set typically missed a denser one's mean coefficient by 1%, and one time in ten by 4%.", "For the middle third (169 cm⁻¹, 65% on F) those are 0.99 and 4.2, and for the highest (335 cm⁻¹, 77% on F) 1.88 and 6.7. In our test, a finer set of wavevectors typically moved such a parameter by under 0.1, but by up to 0.4, and a frequency by up to 6%."]}}, "run_times": {"this_calculation": ["PBEsol single point, 34 runs: from 1 s (5 atoms, 128 k-points) to 25 s (20 atoms, 48 k-points) on 4 vCPUs, summing to 6.5 min.", "PBEsol relaxation (5 atoms, 128 k-points, 4 steps): 5 s on 4 vCPUs (AMD EPYC).", "The learned potential PET-OMAD, relaxation, and quasi-harmonic phonons in supercells (5-atom unit cell): 37 s on 4 vCPUs (AMD EPYC).", "The learned potential PET-MAD, relaxation, and quasi-harmonic phonons in supercells (5-atom unit cell): 64 s on 4 vCPUs (AMD EPYC).", "The learned potential PET-OMat, relaxation, and quasi-harmonic phonons in supercells (5-atom unit cell): 39 s on 4 vCPUs (AMD EPYC).", "Together these used 36 vCPU-minutes."]}}